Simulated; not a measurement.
{"step": "Si(CH3)2(OC(CH3)(CHC(CH3)(O)))* → Si(CH3)(OC(CH3)(CHC(CH3)(O)))* + CH3*", "face": "Ni(111)", "about": "Part of a network of reactions for the thermal atomic layer deposition of Ni on itself. The slab was cut from the crystal at rev-vdW-DF2's lattice (a = 3.497 Å), and is 6.1 Å thick, with its lowest 50% of atoms held. It's a magnet in rev-vdW-DF2, with up to 0.7 μB on an atom, and the learned potentials that proposed its structures take no spin. In rev-vdW-DF2's tests of this slab with Cl, CO and an adatom, a finer k-mesh than the energies' moved an energy of adsorption by up to 0.01 eV (0.8%), a wider cell (where the site was the same) by 0.007 eV (0.4%), and more held layers by 0.01 eV (0.6%), where the percentages are of those energies' mean size. r²SCAN+rVV10 makes the clean slab a stronger magnet than rev-vdW-DF2 does (0.81 μB an atom against 0.65), and can stand apart on it: counted from CH₄ and H₂, it puts a C atom 0.48 eV higher, against at most 0.13 on the pure metals without spin.", "method": "Plane-wave PAW DFT in our DFT code. rev-vdW-DF2 made the structures and vibrations, from starts that learned potentials proposed, and r²SCAN+rVV10, optB88-vdW and RPBE are single points on those structures. optB88-vdW is close kin to rev-vdW-DF2, so their agreement shows little, and RPBE has no dispersion, so it binds large fragments too weakly. A star marks what is adsorbed. Each fragment is alone in its cell on a clean face, where a film that grows is crowded and rough. Energies are electronic, with no zero-point energy unless they say so. The slab is Ni100, with its lowest 50 atoms held, in a cell of 1.32 nm² by 22.5 Å, with a dipole correction. Its k-mesh is 2×2 shifted for structures and 2×2 shifted for energies, which are extrapolated from a Gaussian smearing of 0.2 eV. Each energy had a search for lower electronic states. rev-vdW-DF2's also tested for a magnet, and the other methods have spin only where it found one. Wavenumbers are with the slab held still, so by the reduced mass the stretch of a bond to one of its atoms is too low, by up to about half where that atom is much the lighter. Reactants and products are each at their lowest found, and apart, from runs that aren't among those timed here. Atoms count as bonded within 1.22 times the sum of their covalent radii plus 0.1 Å, and hollows of different stacking aren't told apart.", "search": "The learned potential PET-MAD began 18 scans and 40 guesses with the bonds half made, and refined the lowest, which it also tried at 24 other places. Another learned potential climbed from 32 copies of the lowest tops. DFT tried 2 of the lowest paths, and a lower one may exist. Moves between sites and conformers are taken to be faster than the step. One calculator jumped between all these structures, which is the likely cause of any warning on its trajectory's energy.", "known_errors": ["Against 15 barriers of small molecules on Ru, Rh, Ir and NiAl, derived from measurements (three are those of functionals that match molecular beams, one of them RPBE), the mean absolute error was 0.41 eV (46% of the mean size) in rev-vdW-DF2, 0.50 (55%) in r²SCAN+rVV10, 0.35 (39%) in optB88-vdW and 0.16 (18%) in RPBE. On average rev-vdW-DF2 put the 7 from the gas 0.56 eV (77%) too low, the 5 splittings on the surface 0.29 eV (31%) too low and the 3 recombinations 0.28 eV (22%) too high. In rev-vdW-DF2, 29 differences between them of over 0.2 eV (0.87 on average) were 58% off, and 86% had the right sign. So rev-vdW-DF2 missed our pass mark (0.2 eV and 25%, with differences under 50% off and 85% right in sign). RPBE met it. Trends between faces are barely tested. No measured case had a halogen, a precursor or a large ligand, or was on Mo or a silicide.", "A random 162 steps were searched again on PET-MAD alone, about three times as hard and from another seed. In rev-vdW-DF2 its top was over 0.1 eV lower (about 14% of a typical barrier) in 24, and that much higher in 11. Only 10 of the lower ones were converged saddles that lead to the products, and those were at most 0.5 eV lower.", "As a test of the program alone, VASP made r²SCAN+rVV10 single points on the same structures for 1099 steps of smaller fragments without spin. Its barriers differed from our DFT code's by a mean 0.004 eV (0.6% of their mean size), and by at most 0.03."], "outcome": "The top is a saddle that was converged on DFT's forces, with a negative curvature along its mode. DFT relaxations from its two sides gave the structures before and after it. Those could stop at 0.05 eV/Å, so either may be a shelf and no true minimum.", "top_above_the_reactants_eV": {"rev-vdW-DF2": 0.42, "r²SCAN+rVV10": 0.36, "optB88-vdW": 0.52, "RPBE": 0.65, "range": "0.29 eV, 59% of their mean size (0.16 eV without RPBE)"}, "reaction_energy_eV": {"rev-vdW-DF2": -0.18, "r²SCAN+rVV10": -0.21, "optB88-vdW": -0.07, "RPBE": 0.02, "range": "0.23 eV, 192% of their mean size (0.14 eV without RPBE)", "signs": "too near zero to tell"}, "rates": {"about": "By transition-state theory, at kT/h over the highest in free energy of the top and the two sides, with no tunnelling, diffusion or count of equivalent paths. Where two fragments meet, a constant is per site, and is to be multiplied by both coverages. The adsorbate's atoms vibrate harmonically on a rigid slab, with imaginary modes and those under 50 cm⁻¹ raised to that, which understates the entropy of what is loosely bound.", "°C": [200, 300, 400], "forward": {"rev-vdW-DF2_zero_point_change_to_the_top_eV": -0.04, "rev-vdW-DF2_prefactor_over_the_top_at_300_°C_per_s": "2.4e+12", "log10_rate_constant_per_s": {"rev-vdW-DF2": [8.4, 9.1, 9.6], "r²SCAN+rVV10": [9.0, 9.6, 10.0], "optB88-vdW": [7.3, 8.2, 8.8], "RPBE": [5.8, 7.0, 7.8], "range": [3.2, 2.6, 2.2], "range_without_RPBE": [1.7, 1.4, 1.2]}}, "backward": {"rev-vdW-DF2_zero_point_change_to_the_top_eV": 0.02, "rev-vdW-DF2_prefactor_over_the_top_at_300_°C_per_s": "5.5e+12", "log10_rate_constant_per_s": {"rev-vdW-DF2": [6.1, 7.3, 8.1], "r²SCAN+rVV10": [6.4, 7.5, 8.3], "optB88-vdW": [6.2, 7.3, 8.1], "RPBE": [5.8, 7.0, 7.8], "range": [0.6, 0.5, 0.5], "range_without_RPBE": [0.3, 0.2, 0.2]}}}, "in_rev-vdW-DF2": {"apart": {"Si(CH3)2(OC(CH3)(CHC(CH3)(O)))*": "C to 1 Ni (×2); O to 2 Ni; C to 2 Ni; Si to 1 Ni", "CH3*": "C to 3 Ni", "Si(CH3)(OC(CH3)(CHC(CH3)(O)))*": "Si to 3 Ni; C to 1 Ni (×2); C to 2 Ni; O to 2 Ni"}, "along_the_path": {"before": {"eV_against_the_top_on_the_structures_mesh": -0.42, "parting_Si15–C16_Å": 1.89, "bonded": "C to 1 Ni (×2); O to 2 Ni; C to 2 Ni; Si to 1 Ni"}, "top": {"eV_against_the_top_on_the_structures_mesh": 0.0, "parting_Si15–C16_Å": 2.26, "bonded": "C to 1 Ni (×3); O to 2 Ni; C to 2 Ni; Si to 3 Ni"}, "after": {"eV_against_the_top_on_the_structures_mesh": -0.2, "parting_Si15–C16_Å": 2.87, "bonded": "C to 1 Ni (×2); O to 2 Ni; C to 2 Ni (×2); Si to 3 Ni; H to 1 Ni"}}, "at_the_top": {"bonds_to_the_slab_Å": {"C5–Ni(s)": [2.01], "O6–Ni(s)": [1.96, 2.06], "C7–Ni(s)": [2.11, 2.24], "C9–Ni(s)": [2.03], "Si15–Ni(s)": [2.21, 2.23, 2.67], "C16–Ni(s)": [2.09]}, "own_bonds_Å": {"C1–C5": 1.51, "C5–O6": 1.36, "C5–C7": 1.47, "C7–C9": 1.47, "C9–C10": 1.51, "C9–O14": 1.39, "O14–Si15": 1.7, "Si15–C16": 2.26, "Si15–C20": 1.88}, "bader_charge_e": -0.32, "bader_charges_e": {"C1": 0.04, "C5": 0.51, "O6": -1.03, "C7": -0.19, "C9": 0.45, "C10": 0.03, "O14": -1.32, "Si15": 2.0, "C16": -0.41, "C20": -0.71}, "work_function_eV": {"clean": 5.34, "with_it": 4.42}, "d_band_centre_of_the_bonded_atoms_when_clean_eV": -1.46, "moment_of_the_cell_μB": {"clean": 64.57, "with_it": 61.82}, "largest_move_of_a_slab_atom_Å": 0.24, "wavenumbers_cm-1": "160i 57 76 102 123 129 160 163 170 183 195 221 225 236 249 255 282 315 322 367 373 380 445 490 536 585 609 670 690 708 760 765 782 866 924 968 977 992 1008 1061 1159 1179 1194 1226 1228 1302 1342 1345 1346 1385 1392 1400 1408 1410 1411 1419 2620 2714 2898 2908 2925 2933 2972 2992 3007 3009 3013 3018 3083", "structure_Å": "C1 0.00 0.00 2.96; H2 0.29 0.33 3.98; H3 -1.09 0.08 2.88; H4 0.30 -1.05 2.83; C5 0.73 0.84 1.95; O6 1.94 0.33 1.61; C7 0.55 2.29 1.77; H8 1.53 2.85 1.84; C9 -0.61 3.08 2.19; C10 -0.35 4.38 2.92; H11 0.52 4.92 2.51; H12 -1.22 5.04 2.88; H13 -0.14 4.15 3.99; O14 -1.66 2.39 2.78; Si15 -3.05 1.99 1.89; C16 -4.14 3.96 2.13; H17 -5.14 3.61 2.43; H18 -4.21 5.05 1.92; H19 -3.48 3.96 3.02; C20 -4.04 1.09 3.20; H21 -3.63 0.08 3.32; H22 -5.10 0.99 2.89; H23 -3.99 1.62 4.16; Ni(s) 0.14 1.14 0.05; Ni(s) 1.50 -0.99 0.09; Ni(s) 2.79 1.14 0.03; Ni(s) 1.49 3.30 0.01; Ni(s) -1.00 3.31 0.21; Ni(s) -4.73 1.14 -0.01; Ni(s) -3.54 3.36 0.22; Ni(s) -2.29 1.13 -0.03"}}, "notes": ["Whatever has over nine atoms other than H is in a wider cell than the rest. Each energy is taken against its own cell's clean slab."], "run_times": ["a search for a fragment's poses with the learned potential PET-MAD (123 atoms): 1,151 s on 16 vCPUs (AMD EPYC).", "a search for a step's saddles with the learned potential PET-MAD (123 atoms): 1,439 s on 16 vCPUs (AMD EPYC).", "rev-vdW-DF2 search for a saddle and its ends in our DFT code, with the learned potential PET-MAD choosing the steps (123 atoms): 4,996 s on 16 vCPUs (Intel Xeon).", "rev-vdW-DF2 relaxation of a slab in our DFT code (100 atoms): 535 s on 16 vCPUs (Intel Xeon).", "rev-vdW-DF2 single point on a slab in our DFT code, with a search for lower electronic states, 3 runs (100 to 123 atoms): 277 to 334 s each on 16 vCPUs (AMD EPYC, Intel Xeon).", "r²SCAN+rVV10 single point on a slab in our DFT code, with a search for lower electronic states, 2 runs (100 to 123 atoms): 543 to 1,394 s each on 16 vCPUs (AMD EPYC, Intel Xeon).", "optB88-vdW single point on a slab in our DFT code, with a search for lower electronic states, 2 runs (100 to 123 atoms): 272 to 345 s each on 16 vCPUs (AMD EPYC, Intel Xeon).", "RPBE single point on a slab in our DFT code, with a search for lower electronic states, 2 runs (100 to 123 atoms): 229 to 377 s each on 16 vCPUs (AMD EPYC, Intel Xeon).", "searches for saddles and their ends with a learned potential, and not DFT (123 atoms): 17 s on one shared H100.", "rev-vdW-DF2 force constants of an adsorbate by finite differences in our DFT code, 4 runs (123 atoms): 1,643 to 8,955 s each on 16 vCPUs (AMD EPYC, Intel Xeon)."]}